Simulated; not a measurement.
{"formula": "CdSe", "space_group": "P6_3mc", "property": "a structure, formation energy and energy above competing phases from up to four learned potentials", "method": {"name": "a look by learned potentials, starting from the crystal as relaxed in r²SCAN+rVV10", "program": "UPET 0.3.1; MACE 0.3.16; ASE 3.30", "run_in": "the learned potential PET-MAD", "as_run": ["Learned potentials relaxed the crystal again, with its symmetry kept, so the structure and all values here come from their relaxations and not from DFT's. They give no moments and no gap. This is PET-MAD's structure."], "in_general": "Up to four learned potentials, and not DFT, relax the crystal, its elements and its likeliest competing phases: PET-MAD 1.6 and PET-OMATPES, which learned r²SCAN, and PET-OMat and MACE-MPA-0, which learned PBE. The first that suits it gives the values. None has dispersion or tells magnetic orders apart. For nine in ten dense, nonmagnetic crystals, volume was within 1% of r²SCAN's, and energy above competing phases within 25 meV per atom. ASE relaxes each structure, and our own scripts compare their energies. A gas is taken as a solid, with a fixed correction to r²SCAN's gas in the potentials that learned that functional."}, "notes": ["potential | learned from | space group | volume (Å³ per atom) | formation energy (eV per atom) | height above the lowest mixture (meV per atom) | height above the formula's lowest other listed structure (meV per atom)", "Fixed settings of the potentials' relaxations of a crystal and its competing phases, unless a run says otherwise: BFGS moves the atoms and the cell together, in steps of up to 0.15 Å, until the forces are under 0.003 eV/Å or ten energies in a row lie within 0.04 meV per atom. It stops after 300 steps, or fewer in a cell of over 20 atoms, and has then settled only if its energy moved by under 2 meV per atom in the last fifth of those steps."], "values": {"volume_in_a_learned_potential_at_its_own_relaxed_structure_in_Å³_per_atom": 28.84, "formation_energy_in_a_learned_potential_at_its_own_relaxed_structures_in_eV_per_atom": -0.764, "energy_above_competing_phases_in_a_learned_potential_at_its_own_relaxed_structures_in_meV_per_atom": -411}, "structure": {"cell": {"a": 4.317, "c": 7.041}, "sites": [["Cd", "2b", "1/3", "2/3", 0], ["Se", "2b", "1/3", "2/3", 0.3759]], "relaxed_in": "r²SCAN+rVV10", "starting_structure": "a measured one from the Crystallography Open Database"}, "notes_on_the_results": {"notes": ["Learned potentials relaxed the crystal again, with its symmetry kept, so the structure and all values here come from their relaxations and not from DFT's. They give no moments and no gap. This is PET-MAD's structure.", "Relaxed CdSe: space group P6_3mc, 4 atoms in the primitive cell, 28.84 Å³ per atom, 5.51 g/cm³", "{\"group\": \"P6_3mc\", \"cell\": {\"a\": 4.339, \"c\": 7.076}, \"sites\": [[\"Cd\", \"2b\", \"1/3\", \"2/3\", 0], [\"Se\", \"2b\", \"1/3\", \"2/3\", 0.3761]]}", "Neighbours: Cd has 4 Se (3 at 2.65 and 1 at 2.66 Å) [CdSe₄ tetrahedron]. Se has 4 Cd (3 at 2.65 and 1 at 2.66 Å).", "PET-MAD | r²SCAN | P6_3mc | 28.84 | −0.764 | −411 | 0", "PET-OMATPES | r²SCAN | P6_3mc | 29.00 | −0.753 | −409 | 0", "PET-OMat | PBE | P6_3mc | 29.90 | −0.625 | −366 | 0", "MACE-MPA-0 | PBE | P6_3mc | 30.29 | −0.640 | −372 | −3", "Each potential's energies are on its own scale. It relaxed the elements too, and the listed phases that were likeliest to compete: one compound of another formula and one other structure of this formula. In PET-MAD the energy above these competing phases is −411 meV per atom, which is the height above the mixture. The crystal lies within 5 meV per atom of the lowest other listed structure in that potential, which counts as a tie.", "In each potential, the lowest mixture is 75% CdSe₂ (from the Materials Project, space group Pa-3) and 25% elemental Cd (space group P6_3/mmc), by atoms. In each potential, the formula's lowest other listed structure is CdSe (from the Materials Project, space group F-43m).", "Relaxing the crystal took 3 steps in PET-MAD, 5 steps in PET-OMATPES (from PET-MAD's result), 4 steps in PET-OMat and 7 steps in MACE-MPA-0."]}, "run_times": {"this_calculation": ["The learned potentials MACE-MPA-0, PET-MAD, PET-OMat and PET-OMATPES, relaxation in each, 7 runs: from 15 s (4 atoms) to 26 s (2 atoms) on 4 vCPUs (AMD EPYC), summing to 2.7 min."]}}